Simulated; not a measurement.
{"formula": "RuTe2", "space_group": "Pnnm", "property": "vacancy", "of": {"defect": "Ru vacancy", "charge": 0}, "method": {"name": "r²SCAN supercell, relaxed in a fixed cell", "program": "dft", "known_error": "In 25 pure metals the vacancy's energy was 0.3 eV from the measured one on average and up to 1.1 eV off, and five vacancies other than O's in compounds with a gap were 0.2 to 1.1 eV too low; no alloy or metallic compound was checked, and of magnetic compounds only two oxides, whose O vacancies were 0.3 and 0.9 eV too high."}, "notes": ["It is in a supercell of 72 atoms that repeats every 12.5 Å.", "In the compound the chemical potential of Ru is at most its element's, and wherever it is lower, the vacancy costs less by as much.", "This functional tends to spread holes that may really be localised, with a distortion and a deep level, and no starting structure was made to localise a single one.", "Only the neutral defect was calculated, though in a crystal with a gap a charged one may cost less.", "The values leave out spin–orbit coupling."], "caution": "Some of these results are doubtful; see the notes after them.", "structure": {"cell": {"a": 5.334, "b": 6.441, "c": 4.039}, "sites": [["Ru", "2a", 0, 0, 0], ["Te", "4g", 0.2196, 0.3671, 0]], "relaxed_in": "r²SCAN", "starting_structure": "a measured one from the Crystallography Open Database"}, "values": {"formation_energy_with_its_atom_put_in_its_element_eV": 2.07, "the_same_with_no_atom_moved_eV": 2.11, "element_as": "hcp Ru (space group P6_3/mmc)", "change_of_net_moment_muB": null}, "ground_state": {"method": "r²SCAN", "program": "dft", "energy_above_hull_meV_per_atom": 0, "magnetic_order": "none"}, "notes_on_the_results": {"notes": ["Relaxing moves the nearest atoms: 6 Te by 0.01 Å outwards on average.", "It has no moment. A state with 1.5 μB lies 0.03 eV lower in this cell. It was set aside, since it lies higher once each has its estimated correction for band filling. That estimate is rough for such a vacancy, so its moment is unsure. The crystal's gap in r²SCAN is 0.52 eV, and the vacancy leaves 2.0 holes in the valence band or near it. Electrons or holes crowd the band of so small a cell, and an estimate of that, 0.18 eV, has been taken off the energy. Even so, the vacancy's energy can lie 0.5 eV from a lone one's.", "A learned potential (PET-OMat) gave DFT its first guess, and found no other low minimum by pushing the atoms around this vacancy. Eight further starting structures for DFT had a new bond or two between the vacancy's anions, or one anion moved into the empty site. Those gave no clearly lower form.", "The remaining notes are on the crystal's structure and ground state.", "Without spin–orbit coupling, a narrow gap in r²SCAN of a compound of Sb, Te, Hg or Tl can be too wide as well as too narrow."]}, "run_times": {"this_property": ["The learned potential PET-OMat, relaxations of a supercell with a vacancy (71 atoms, 1 defect position): 32 s on 16 vCPUs (Intel Xeon).", "r²SCAN relaxation in a fixed cell, 19 runs (9 k-points): from 25 s (72 atoms, 4 steps) to 5.7 min (71 atoms, 20 steps) on 16 vCPUs, summing to 39 min.", "r²SCAN single point, 20 runs (71 atoms): from 13 s (9 k-points) to 3.1 min (9 k-points, spin-polarised) on 16 vCPUs, summing to 29 min.", "r²SCAN single point, 2 runs (6 atoms): 7 s (108 k-points) and 11 s (324 k-points) on 4 vCPUs (Intel Xeon).", "Together these used 18 vCPU-hours.", "Its runs, timed or not, include those on the perfect crystal, but not any shared ones behind its element's energy."]}}